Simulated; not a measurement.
{"material": "amorphous SiO₂/largely crystalline HfO₂ with an oxide layer of Mo, at 10.9×10¹⁴ cations/cm²", "family": "thinner and thicker dipole layers between amorphous silica and largely crystalline hafnia", "design": {"dopant": "Mo", "codopant": null, "share": 50, "cations": 12}, "added_cations_1e14_per_cm2": {"Mo": 10.88}, "method": "Learned potentials made this structure. NEP89 quenched the two films, and PET-MAD relaxed them, and then, with every mass set to 25 u, melted the middle of the stack at 5000 K, held it at 3200 K for 4.5 ps, cooled it to 1400 K in 9 ps and then to 100 K, and relaxed it. r²SCAN at 500 eV (PAW, Γ point, dipole correction) then relaxed it for up to 12 steps, towards 0.12 eV/Å. Atoms tagged 0 stayed where the potentials put them, and those tagged 2 moved as one body. The undoped stacks' and crystalline oxides' values were calculated beforehand in the DFT code, with the same PAW files. A threshold shift is the vacuum step of a blank, which is the same stack with a layer of HfO₂, less this stack's. The blank's layer has as many cations as this one. What HSE06 adds to the blank is taken from a blank with eight. No cell was tested for whether bonds still join the silica to the hafnia.", "check_against_measurements": "At this dose the method failed its check. With La, Al and Y, mean shifts from the blank were 0.37 V off, where predicting no shift gives 0.29, though the three came out in the measured order. From the stack with no layer, which wasn't the check's zero, they were 0.20 V off. The measured values were interpolated or scaled from other doses, and the other elements and quantities are unchecked at this one. No measured shift was compared for Mo.", "limits": "There is no silicon channel, gate metal or fixed charge, and the layer was put at the interface by hand. The potentials have no explicit long-range electrostatics. PET-MAD's energies favour large dipoles more than r²SCAN's do, so it probably exaggerates differences between layers. The slab's free faces can set its gap. The melt's height is fixed by an assumed volume for each oxide, which the added thickness mostly repeats.", "note": "This is one small glass. Its step scatters from glass to glass by 0.6 to 1.2 V, depending on the layer, so only the mean of many is a prediction. A state's shares are as the DFT code divides it among the atoms, and another division would give other shares.", "zero_of_the_shifts": "The blank only adds HfO₂ to HfO₂, which should shift nothing, yet its vacuum step lies 0.41 ± 0.05 V from that of the stack with no layer, for an unknown cause. So the zero of these shifts is unsure by about that much, and those from the blank were mostly more negative than the measured ones.", "threshold_shift_of_all_cells_V": {"mean": -0.455, "standard_error": 0.092, "cells": 126, "mean_from_the_stack_with_no_layer": -0.041}, "r2SCAN": {"vacuum_step_hafnia_less_silica_eV": -0.006, "slab_gap_eV": 1.926, "highest_filled_state_shares": {"O": 0.96, "Si": 0.0, "Hf": 0.04, "Mo": 0.0}, "lowest_empty_state_shares": {"O": 0.38, "Si": 0.01, "Hf": 0.0, "Mo": 0.61}, "threshold_shift_V": -1.051, "largest_force_left_eV_per_angstrom": 0.071, "dopants": {"Mo": {"effective_coordination_number": 3.85, "oxygen_bond_angstrom": 1.782, "share_of_its_oxygens_on_Si": 0.14, "share_of_its_oxygens_on_Hf": 0.33}}, "Si_O_Si_bridges": 45, "oxygens_on_one_Si": 6, "O_O_bonds": 0}, "structure_from_the_learned_potentials": {"cell_angstrom": [10.5, 10.5, 33.0], "elements": "O Si O O Si O O O Si O O O Si Si O O Si O O Si Si Si O O O O O O O Si Si O O Si O Si Si O Si O O O O O O O Si O O Si O Si O Si O Si O O O Si O O O Si O O Si Si O O O O O O Hf O O Hf O Hf O Hf O O Hf O O O O O O Hf O O Hf Hf O O Hf O Hf O O O O O O Hf Hf Hf O Hf O Hf Hf O Hf O O O O Hf O O O Hf Hf O O Hf O O O Hf O O Hf O O O Hf O O O O O O O O Mo O O O O Mo O O O Mo O O Mo O Mo O O Mo O O Mo O O O O O O Mo Mo O O O O Mo O Mo O O O O Mo O O", "tags": "111010011110011110000000011011011100110100001000111110100110100100001011222122221211212122112121111122112111112221121122112212211222121112221221111111111111111111111111111111111111111111111111", "positions_angstrom": [[0.983, 8.941, 12.324], [2.492, 8.702, 12.914], [5.932, 6.116, 9.214], [5.727, 4.44, 7.418], [2.06, 5.892, 13.722], [9.86, 3.636, 6.018], [4.069, 10.345, 7.757], [7.439, 7.88, 10.418], [0.753, 1.553, 11.906], [6.953, 3.956, 9.856], [3.081, 4.69, 14.101], [3.89, 1.062, 5.414], [5.192, 7.603, 6.202], [6.091, 1.109, 10.953], [0.802, 4.947, 10.176], [3.149, 5.94, 9.396], [1.535, 6.172, 9.415], [2.062, 2.992, 5.767], [9.553, 6.292, 6.176], [6.739, 4.906, 8.576], [4.602, 10.347, 6.212], [10.162, 10.208, 6.644], [0.714, 2.523, 7.955], [4.682, 3.587, 5.33], [3.867, 2.398, 7.673], [7.589, 0.777, 14.612], [2.188, 1.053, 12.412], [0.279, 1.008, 5.847], [8.987, 2.388, 9.336], [8.5, 8.651, 9.449], [3.622, 2.554, 6.053], [1.182, 7.543, 10.2], [4.819, 1.412, 11.926], [5.975, 8.427, 11.002], [6.201, 0.14, 6.379], [4.479, 6.776, 9.046], [0.104, 8.218, 11.198], [0.579, 1.251, 10.342], [4.22, 1.172, 8.699], [3.242, 0.843, 9.967], [7.399, 4.626, 5.442], [4.439, 8.884, 5.504], [8.222, 4.952, 7.889], [5.248, 6.187, 5.408], [5.674, 1.42, 9.392], [1.017, 6.368, 7.884], [5.783, 4.693, 5.826], [9.318, 7.638, 8.512], [9.564, 7.095, 11.784], [0.208, 4.5, 11.632], [3.587, 9.511, 12.015], [3.468, 0.584, 11.571], [6.702, 4.555, 20.118], [8.778, 4.847, 6.343], [7.402, 1.959, 11.374], [7.301, 9.563, 6.882], [8.658, 9.953, 6.103], [0.819, 3.117, 12.148], [2.835, 7.121, 12.95], [10.303, 7.266, 7.268], [10.01, 0.877, 12.72], [10.142, 0.188, 8.198], [4.367, 7.405, 7.573], [8.162, 3.132, 10.52], [7.586, 9.566, 8.484], [0.325, 8.695, 6.614], [10.347, 1.604, 8.966], [0.586, 2.57, 6.339], [9.111, 4.135, 11.4], [6.732, 8.081, 6.48], [9.616, 9.285, 10.449], [4.698, 8.013, 10.111], [8.732, 9.485, 25.655], [5.232, 6.762, 25.855], [1.733, 8.237, 27.24], [3.418, 8.533, 23.673], [3.474, 1.841, 27.664], [10.479, 0.4, 26.134], [5.225, 4.233, 25.658], [10.479, 5.649, 26.141], [3.744, 4.89, 20.226], [5.234, 8.236, 27.245], [3.614, 6.022, 23.954], [1.737, 8.973, 21.813], [6.98, 0.398, 26.142], [1.826, 0.963, 22.179], [6.978, 1.838, 27.669], [7.069, 3.321, 23.723], [10.482, 9.532, 27.607], [1.73, 6.762, 25.852], [7.0, 6.022, 24.014], [8.711, 2.161, 23.681], [1.729, 1.513, 25.848], [5.207, 3.953, 22.323], [8.726, 2.985, 27.245], [1.578, 7.554, 23.441], [0.092, 6.994, 20.234], [10.446, 4.398, 19.88], [6.81, 10.3, 22.341], [8.525, 6.508, 21.925], [1.727, 2.984, 27.242], [6.985, 9.532, 27.618], [5.587, 5.131, 15.057], [10.467, 5.109, 17.116], [3.482, 7.092, 27.664], [0.661, 7.896, 17.036], [3.376, 3.304, 23.785], [5.83, 7.904, 20.209], [0.071, 10.399, 22.002], [3.356, 4.81, 22.308], [10.479, 1.837, 27.665], [3.48, 5.649, 26.139], [8.731, 6.763, 25.854], [3.455, 10.192, 22.363], [1.699, 2.216, 23.734], [8.729, 1.515, 25.852], [7.023, 4.842, 22.239], [2.649, 4.772, 16.602], [3.484, 9.534, 27.616], [10.483, 7.09, 27.669], [0.021, 0.713, 24.027], [8.709, 7.407, 23.778], [5.237, 9.483, 25.659], [5.23, 1.511, 25.855], [5.32, 10.049, 15.673], [8.733, 8.236, 27.242], [6.979, 5.648, 26.143], [10.44, 3.173, 23.487], [5.393, 6.432, 18.805], [3.479, 0.399, 26.138], [6.97, 4.28, 27.619], [1.736, 9.484, 25.655], [2.048, 6.431, 21.895], [5.226, 2.986, 27.244], [6.928, 0.856, 24.112], [10.49, 6.332, 24.098], [5.222, 2.415, 23.762], [8.721, 4.235, 25.661], [6.984, 7.088, 27.67], [1.727, 4.233, 25.658], [5.235, 7.536, 23.566], [10.472, 4.28, 27.615], [3.475, 4.284, 27.616], [5.152, 1.075, 22.279], [2.007, 6.391, 18.659], [10.456, 1.762, 20.711], [8.647, 0.715, 22.251], [3.756, 7.764, 20.23], [9.969, 1.852, 15.275], [5.009, 8.721, 16.785], [9.719, 9.41, 20.367], [5.132, 1.172, 17.658], [8.441, 9.008, 13.465], [7.01, 8.61, 23.686], [5.176, 4.709, 19.189], [6.595, 0.468, 20.231], [4.773, 2.543, 15.249], [8.082, 6.337, 14.031], [1.37, 5.983, 16.943], [1.729, 3.63, 21.908], [4.898, 2.665, 19.834], [2.008, 7.635, 20.069], [5.143, 9.02, 21.945], [4.306, 4.179, 15.537], [1.64, 9.033, 19.229], [2.426, 9.341, 14.4], [5.087, 0.983, 19.477], [1.761, 0.024, 16.917], [6.133, 7.678, 12.445], [9.372, 0.544, 14.433], [10.331, 9.694, 15.192], [7.891, 7.331, 19.186], [8.665, 3.577, 21.861], [5.429, 9.126, 18.541], [5.628, 6.508, 21.833], [10.141, 8.628, 23.048], [10.451, 3.424, 21.243], [1.529, 9.125, 16.048], [6.0, 7.48, 16.256], [7.65, 0.191, 17.237], [1.432, 6.558, 15.071], [0.799, 5.485, 12.77], [8.006, 7.484, 12.822], [4.923, 4.107, 17.502], [8.996, 7.761, 20.462], [7.453, 8.722, 21.178], [3.455, 0.78, 24.104], [7.238, 2.734, 16.568], [6.279, 10.009, 11.085], [6.609, 1.187, 16.35], [3.705, 0.165, 20.22], [3.245, 8.209, 16.63]]}, "structure_after_r2SCAN": {"cell_angstrom": [10.5, 10.5, 33.0], "elements": "O Si O O Si O O O Si O O O Si Si O O Si O O Si Si Si O O O O O O O Si Si O O Si O Si Si O Si O O O O O O O Si O O Si O Si O Si O Si O O O Si O O O Si O O Si Si O O O O O O Hf O O Hf O Hf O Hf O O Hf O O O O O O Hf O O Hf Hf O O Hf O Hf O O O O O O Hf Hf Hf O Hf O Hf Hf O Hf O O O O Hf O O O Hf Hf O O Hf O O O Hf O O Hf O O O Hf O O O O O O O O Mo O O O O Mo O O O Mo O O Mo O Mo O O Mo O O Mo O O O O O O Mo Mo O O O O Mo O Mo O O O O Mo O O", "tags": "111010011110011110000000011011011100110100001000111110100110100100001011222122221211212122112121111122112111112221121122112212211222121112221221111111111111111111111111111111111111111111111111", "positions_angstrom": [[0.949, 9.104, 12.305], [2.429, 8.794, 12.933], [5.921, 6.105, 9.209], [5.727, 4.44, 7.418], [1.839, 6.031, 13.841], [9.86, 3.636, 6.018], [4.069, 10.345, 7.757], [7.43, 7.854, 10.385], [0.777, 1.645, 11.901], [6.968, 3.965, 9.857], [2.823, 4.837, 14.283], [3.89, 1.062, 5.414], [5.192, 7.603, 6.202], [6.095, 1.102, 10.936], [0.74, 5.077, 10.218], [3.121, 5.99, 9.412], [1.512, 6.254, 9.437], [2.062, 2.992, 5.767], [9.553, 6.292, 6.176], [6.739, 4.906, 8.576], [4.602, 10.347, 6.212], [10.162, 10.208, 6.644], [0.714, 2.523, 7.955], [4.682, 3.587, 5.33], [3.867, 2.398, 7.673], [7.69, 0.965, 14.909], [2.196, 1.1, 12.41], [0.279, 1.008, 5.847], [8.983, 2.391, 9.317], [8.484, 8.643, 9.443], [3.622, 2.554, 6.053], [1.145, 7.633, 10.204], [4.831, 1.404, 11.912], [6.0, 8.422, 11.0], [6.201, 0.14, 6.379], [4.479, 6.776, 9.046], [0.078, 8.324, 11.213], [0.569, 1.265, 10.35], [4.22, 1.172, 8.699], [3.238, 0.86, 9.962], [7.399, 4.626, 5.442], [4.439, 8.884, 5.504], [8.222, 4.952, 7.889], [5.248, 6.187, 5.408], [5.676, 1.424, 9.376], [1.017, 6.368, 7.884], [5.783, 4.693, 5.826], [9.318, 7.638, 8.512], [9.55, 7.25, 11.897], [0.19, 4.552, 11.659], [3.558, 9.527, 12.006], [3.462, 0.603, 11.568], [6.255, 4.957, 20.309], [8.778, 4.847, 6.343], [7.402, 1.949, 11.357], [7.301, 9.563, 6.882], [8.658, 9.953, 6.103], [0.972, 3.215, 12.032], [2.65, 7.194, 12.996], [10.303, 7.266, 7.268], [10.0, 1.121, 12.759], [10.142, 0.188, 8.198], [4.367, 7.405, 7.573], [8.168, 3.122, 10.519], [7.586, 9.566, 8.484], [0.325, 8.695, 6.614], [10.347, 1.604, 8.966], [0.586, 2.57, 6.339], [9.12, 4.094, 11.425], [6.732, 8.081, 6.48], [9.568, 9.336, 10.428], [4.714, 7.999, 10.126], [8.305, 9.93, 25.823], [4.806, 7.207, 26.022], [1.306, 8.681, 27.408], [2.97, 8.959, 23.84], [3.047, 2.286, 27.832], [10.052, 0.845, 26.302], [4.799, 4.678, 25.825], [10.052, 6.094, 26.309], [3.326, 5.276, 20.397], [4.808, 8.681, 27.412], [3.221, 6.433, 24.13], [1.313, 9.383, 21.944], [6.553, 0.843, 26.309], [1.41, 1.373, 22.31], [6.551, 2.283, 27.837], [6.642, 3.73, 23.927], [10.056, 9.976, 27.775], [1.303, 7.207, 26.02], [6.573, 6.446, 24.195], [8.293, 2.567, 23.849], [1.302, 1.957, 26.016], [4.787, 4.331, 22.498], [8.3, 3.43, 27.413], [1.138, 7.993, 23.58], [-0.296, 7.428, 20.506], [10.003, 4.825, 20.049], [6.388, 10.7, 22.518], [8.08, 6.918, 22.116], [1.3, 3.429, 27.409], [6.559, 9.977, 27.785], [5.312, 5.374, 15.192], [10.134, 5.442, 17.164], [3.055, 7.537, 27.832], [0.588, 8.245, 17.072], [2.945, 3.714, 23.962], [5.371, 8.239, 20.441], [-0.361, 10.819, 22.106], [2.946, 5.214, 22.495], [10.052, 2.282, 27.833], [3.053, 6.094, 26.307], [8.304, 7.208, 26.021], [3.021, 10.595, 22.502], [1.268, 2.618, 23.882], [8.302, 1.96, 26.02], [6.593, 5.234, 22.464], [2.336, 5.042, 16.767], [3.058, 9.979, 27.783], [10.057, 7.535, 27.836], [-0.396, 1.15, 24.182], [8.285, 7.836, 23.96], [4.811, 9.928, 25.827], [4.803, 1.956, 26.023], [5.445, 10.272, 15.924], [8.306, 8.681, 27.41], [6.552, 6.092, 26.31], [10.01, 3.604, 23.652], [4.941, 6.821, 18.953], [3.052, 0.843, 26.306], [6.543, 4.725, 27.786], [1.309, 9.928, 25.822], [1.677, 6.854, 22.061], [4.8, 3.431, 27.411], [6.487, 1.272, 24.273], [10.07, 6.777, 24.257], [4.786, 2.804, 23.926], [8.294, 4.68, 25.828], [6.557, 7.533, 27.837], [1.3, 4.678, 25.826], [4.789, 7.954, 23.776], [10.045, 4.725, 27.782], [3.048, 4.728, 27.783], [4.721, 1.47, 22.421], [1.593, 6.715, 18.801], [10.007, 2.197, 20.879], [8.223, 1.102, 22.437], [3.329, 8.195, 20.383], [10.119, 2.128, 15.319], [5.006, 8.929, 16.989], [9.272, 9.814, 20.506], [5.07, 1.502, 17.834], [8.406, 9.298, 13.429], [6.588, 9.026, 23.851], [4.759, 5.094, 19.365], [6.269, 0.945, 20.437], [4.472, 2.792, 15.422], [8.139, 6.735, 14.306], [1.071, 6.265, 17.044], [1.296, 4.055, 22.075], [4.442, 3.055, 19.956], [1.574, 7.975, 20.194], [4.718, 9.41, 22.134], [4.053, 4.417, 15.74], [1.186, 9.368, 19.354], [2.419, 9.479, 14.396], [4.772, 1.386, 19.644], [1.797, 0.32, 16.876], [6.166, 7.759, 12.483], [9.437, 0.826, 14.529], [10.374, 9.94, 15.191], [7.537, 7.619, 19.373], [8.227, 3.991, 22.042], [5.266, 9.454, 18.712], [5.174, 6.889, 22.043], [9.691, 9.056, 23.176], [10.016, 3.858, 21.417], [1.586, 9.366, 16.09], [6.04, 7.684, 16.566], [7.709, 0.721, 17.637], [1.213, 6.791, 15.137], [0.623, 5.515, 12.879], [8.026, 7.705, 12.956], [4.628, 4.435, 17.67], [8.56, 8.151, 20.658], [7.005, 9.116, 21.321], [3.029, 1.188, 24.253], [7.055, 3.069, 16.56], [6.294, 10.006, 11.043], [6.598, 1.451, 16.612], [3.397, 0.487, 20.301], [3.231, 8.45, 16.689]]}, "run_times": ["melt and quench of 2 cells with the learned potential PET-MAD, 64 runs (192 atoms): 2,609 to 7,186 s each on 4 vCPUs (AMD EPYC, Intel Xeon).", "r²SCAN relaxation, 127 runs (192 atoms): 134 to 1,825 s each on 16 vCPUs (AMD EPYC, Intel Xeon).", "HSE06 single point, 4 runs (192 atoms): 673 to 874 s each on 16 vCPUs (AMD EPYC)."]}